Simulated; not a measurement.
{"formula": "LaCoSi3", "space_group": "I4mm", "property": "optical response and colour of a metal", "method": {"name": "r²SCAN", "program": "dft", "known_error": "In our tests on 21 metals, its reflectance near 633 nm missed the measured one by 4 percentage points in the median, but by 19 to 28 in copper, TiN and AuAl₂, and in an earlier test by 38 in VN."}, "notes": ["The spectrum is that of independent particles, without local fields or spin–orbit coupling. The free electrons' damping isn't calculated, but taken as 0.1 eV. The transitions between bands are smeared by 0.1 eV, and their lifetimes, which would smooth peaks and dips, are left out.", "A reflectance is a flat surface's at normal incidence, and the colour is that of its mirror reflection in daylight. They and ε are means over polarisations. The film is free-standing and has that mean ε, and the sunlight is AM1.5G. The sphere is far smaller than the wavelength, and a value for a range is a mean over photon energy. The dip is the lowest clear local minimum from 390 to 750 nm, and its place is only rough.", "r²SCAN misplaces the f levels of La, so the transitions from or to them are unreliable.", "The lowest plasmon is taken as the first energy at which ε₁ rises through zero with an ε₂ under 2, or under 5 if that zero is sharp. The strongest peak of energy loss can lie far higher. Over 8 eV ε₁ often grazes zero, so the plasmon can be many eV wide, and another zero could have counted. Its energy hasn't been tested against measurement."], "values": {"unscreened_plasma_energy_of_free_electrons_eV": 3.84, "least_unscreened_plasma_energy_over_polarisations_eV": 3.49, "polarisation_of_plasmon_and_onset": "across c", "lowest_plasmon_eV": 16.03, "interband_onset_eV": null, "reflectance_percent": {"450 nm": 52, "550 nm": 54, "633 nm": 55, "650 nm": 56}, "permittivity_at_633_nm": {"ε1": 3.6, "ε2": 25}, "dip_in_reflectance": {"wavelength_nm": 390, "reflectance_percent": 47}, "interband_ε2": {"0.5 eV": 40, "0.75 eV": 30, "1 eV": 19, "1.25 eV": 34, "1.5 eV": 32, "2 eV": 25, "3 eV": 15, "5 eV": 11}, "colour_CIELAB": {"L*": 79, "a*": 1, "b*": 2, "C*": 3}, "sunlight_absorbed_by_an_opaque_piece_percent": 44, "daylight_through_a_10_nm_film_percent": 20, "width_of_hyperbolic_range_eV": 0.0, "absorption_of_a_small_sphere_in_water_um2_per_um3": {"400 to 700 nm": 12, "700 to 1350 nm": 3.9}, "mean_interband_ε2_from_800_to_2500_nm": 30}, "structure": {"cell": {"a": 4.167, "c": 9.641}, "sites": [["La", "2a", 0, 0, 0], ["Co", "2a", 0, 0, 0.3428], ["Si", "2a", 0, 0, 0.5795], ["Si", "4b", 0, 0.5, 0.2434]], "relaxed_in": "r²SCAN", "starting_structure": "a calculated one from the Materials Project"}, "ground_state": {"method": "r²SCAN", "program": "dft", "energy_above_hull_meV_per_atom": 0, "magnetic_order": "none"}, "notes_on_the_results": {"notes": ["The free electrons' plasma energy is 3.84 eV (4.0 across c and 3.5 along c). The plasmon is given for light polarised across c, where the crystal conducts best. That polarisation's ε₁ first rises through zero at 0.85 eV, but with an ε₂ of 23 that is too damped to count as a plasmon. The lowest zero that is sharp, or has little loss, is the plasmon at 16.03 eV.", "Up to 8 eV, the mean ε₂ of the transitions between bands has a local peak of 36 at 1.4 eV. For light polarised across c, the ε₂ of the transitions between bands is already over 1 at 0.3 eV, the lowest energy that is looked at, so no onset is given. A clear window, in which it stays under 1 just above the plasmon, is looked for only where the plasmon lies under 5 eV.", "At 633 nm, depending on the polarisation, it reflects 56% across c and 54% along c, a contrast of 2 points.", "The absorption of a small sphere of it in water has no strong, clear peak between 0.5 and 5 eV, but rises to 47 μm² per μm³ by 5 eV. The sphere's plasmon needs ε₁ near −3.5 and a small ε₂.", "From 3.47 eV to 4.18 eV, ε₁ is negative for one polarisation and positive for another, and that is the widest of several such stretches. But to count as hyperbolic it has to be larger in size than ε₂ in both, and no such range is 0.05 eV wide. Within that stretch it comes nearest at 3.88 eV, where ε is −2.5 + 15i across c and 4.7 + 15i along c."]}, "run_times": {"this_property": ["r²SCAN single point with independent-particle optics (5 atoms, 864 k-points, 43 empty bands): 96 s on 4 vCPUs (AMD EPYC)."]}}